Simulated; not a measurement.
{"formula": "C32H30Cl4N4O4", "space_group": "P-1", "property": "Bader charges", "method": {"name": "r²SCAN+rVV10, with Bader's analysis of the density", "program": "our DFT code", "known_error": "In our tests on over 100 crystals, our DFT code's and VASP's mean charges of an element differed by 0.01 e in the median, and by about 0.3 e at most, in perchlorates, where our DFT code's match a calculation with all the electrons."}, "notes": ["Sites are numbered by element in the order of the structure's list, and are given only where an element's atoms differ by 0.05 e or more.", "A Bader charge is not an oxidation state: in a salt it's usually smaller, and in an alloy it also counts how the atoms share the space.", "Our own script averages the atoms' charges, and gives any maximum of the density on a bond between two like atoms of a non-metal or metalloid to those atoms.", "The remaining notes are on the crystal's structure and ground state.", "In a crystal of molecules, the gap in r²SCAN+rVV10 was typically 35 to 45% narrower than by G₀W₀ in our tests."], "values": {"mean_charges_e": {"C": 0.19, "H": 0.1, "O": -1.24, "N": -0.84, "Cl": -0.24}, "charges_of_unlike_sites_e": {"C1": 0.0, "C2": 0.05, "C3": 1.76, "C4": 0.06, "C5": 0.03, "C6": 0.03, "C7": 0.35, "C8": 0.07, "C9": 0.0, "C10": 0.44, "C11": 0.49, "C12": -0.03, "C13": -0.01, "C14": -0.03, "C15": -0.05, "C16": -0.05, "H1": 0.07, "H2": 0.08, "H3": 0.03, "H4": 0.1, "H5": 0.64, "H6": 0.06, "H7": 0.06, "H8": 0.07, "H9": 0.09, "H10": 0.08, "H11": 0.09, "H12": 0.04, "H13": 0.03, "H14": 0.06, "H15": 0.03, "N1": -0.87, "N2": -0.81}, "mean_basin_volumes_Å3": {"C": 9.8, "H": 6.3, "O": 17.9, "N": 11.7, "Cl": 30.7}}, "structure": {"cell": {"a": 7.347, "b": 7.867, "c": 14.016, "alpha": 103.89, "beta": 100.71, "gamma": 91.28}, "sites": [["C", "2i", 0.0313, 0.2486, 0.4212], ["C", "2i", 0.0355, 0.7439, 0.388], ["C", "2i", 0.0767, 0.7426, 0.2867], ["C", "2i", 0.1314, 0.2029, 0.585], ["C", "2i", 0.1656, 0.1967, 0.4902], ["C", "2i", 0.1353, 0.6951, 0.5541], ["C", "2i", 0.1553, 0.6741, 0.0032], ["C", "2i", 0.1667, 0.6933, 0.4593], ["C", "2i", 0.2013, 0.8966, 0.8562], ["C", "2i", 0.2235, 0.965, 0.9663], ["C", "2i", 0.2821, 0.1195, 0.1252], ["C", "2i", 0.2791, 0.1317, 0.0268], ["C", "2i", 0.3277, 0.2588, 0.2206], ["C", "2i", 0.3322, 0.5809, 0.001], ["C", "2i", 0.3792, 0.4957, 0.9104], ["C", "2i", 0.4543, 0.5844, 0.0905], ["H", "2i", 0.057, 0.2436, 0.3471], ["H", "2i", 0.0604, 0.6342, 0.9309], ["H", "2i", 0.0913, 0.7915, 0.8266], ["H", "2i", 0.0859, 0.6468, 0.0609], ["H", "2i", 0.1819, 0.8984, 0.2143], ["H", "2i", 0.1679, 0.0017, 0.819], ["H", "2i", 0.2197, 0.352, 0.227], ["H", "2i", 0.2407, 0.6542, 0.6074], ["H", "2i", 0.2944, 0.1501, 0.4706], ["H", "2i", 0.2834, 0.4902, 0.8406], ["H", "2i", 0.3123, 0.246, 0.002], ["H", "2i", 0.3302, 0.8448, 0.8369], ["H", "2i", 0.346, 0.2018, 0.2852], ["H", "2i", 0.4182, 0.6495, 0.1613], ["H", "2i", 0.4552, 0.3363, 0.2244], ["O", "2i", 0.0415, 0.6124, 0.2167], ["O", "2i", 0.1535, 0.8926, 0.2848], ["N", "2i", 0.1938, 0.8634, 0.0279], ["N", "2i", 0.2313, 0.9549, 0.1249], ["Cl", "2i", 0.2997, 0.141, 0.6724], ["Cl", "2i", 0.3759, 0.6277, 0.4281]], "relaxed_in": "r²SCAN+rVV10", "starting_structure": "a measured one from the Crystallography Open Database"}, "ground_state": {"method": "r²SCAN+rVV10", "program": "our DFT code", "energy_above_hull_meV_per_atom": 269, "magnetic_order": "none"}, "notes_on_the_results": {"notes": ["The basins leave out 4% of the cell, where the density is under 0.001 electrons per bohr³."]}, "run_times": {"this_property": ["Our DFT code, r²SCAN+rVV10 single point with Bader charges (74 atoms, 60 k-points): 42 s on 16 vCPUs (Intel Xeon)."]}}